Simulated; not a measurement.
{"material": "amorphous SiO₂/largely crystalline HfO₂ with an oxide layer of B", "family": "dipole layers between amorphous silica and largely crystalline hafnia", "design": {"dopant": "B", "codopant": null, "share": 50}, "added_cations_1e14_per_cm2": {"B": 7.26}, "method": "Learned potentials made this structure. NEP89 quenched the two films, and PET-MAD relaxed them, and then, with every mass set to 25 u, melted the middle of the stack at 5000 K, held it at 3200 K for 4.5 ps, cooled it to 1400 K in 9 ps and then to 100 K, and relaxed it. r²SCAN at 500 eV (PAW, Γ point, dipole correction) then relaxed it for up to 12 steps, towards 0.12 eV/Å. Atoms tagged 0 stayed where the potentials put them, and those tagged 2 moved as one body. A threshold shift is the vacuum step of a blank, which is the same stack with a layer of HfO₂, less this stack's.", "check_against_measurements": "This method missed its check: for six elements, differences between mean shifts were 0.32 V off, where 0.25 was allowed and predicting no change gives 0.44. That supports a large change's direction, and not its size. The other quantities are unchecked. No measured shift was compared for B.", "limits": "There is no silicon channel, gate metal or fixed charge, and the layer was put at the interface by hand. The potentials have no explicit long-range electrostatics. PET-MAD's energies favour large dipoles more than r²SCAN's do, so it probably exaggerates differences between layers. The slab's free faces can set its gap.", "note": "This is one small glass. Its step scatters by about 0.8 V from glass to glass, so only the mean of many is a prediction. A state's shares are as the DFT code divides it among the atoms, and another division would give other shares.", "caution": "Some of these results are doubtful; see the notes after them.", "zero_of_the_shifts": "The blank only adds HfO₂ to HfO₂, which should shift nothing, yet its vacuum step lies 0.26 ± 0.05 V from that of the stack with no layer, for an unknown cause. So the zero of these shifts is unsure by about that much, and those from the blank were mostly more negative than the measured ones. This layer's mean shift is negative from the blank and positive from the stack with no layer, so the calculation doesn't show which way it moves a threshold.", "threshold_shift_of_all_cells_V": {"mean": -0.07, "standard_error": 0.08, "cells": 127, "mean_from_the_stack_with_no_layer": 0.189}, "r2SCAN": {"vacuum_step_hafnia_less_silica_eV": -1.996, "slab_gap_eV": 3.64, "highest_filled_state_shares": {"O": 0.95, "Si": 0.02, "Hf": 0.02, "B": 0.01}, "lowest_empty_state_shares": {"O": 0.38, "Si": 0.0, "Hf": 0.61, "B": 0.01}, "threshold_shift_V": 0.446, "largest_force_left_eV_per_angstrom": 0.118, "dopants": {"B": {"effective_coordination_number": 3.06, "oxygen_bond_angstrom": 1.388, "share_of_its_oxygens_on_Si": 0.26, "share_of_its_oxygens_on_Hf": 0.78}}, "Si_O_Si_bridges": 43, "oxygens_on_one_Si": 10, "O_O_bonds": 0}, "structure_from_the_learned_potentials": {"cell_angstrom": [10.5, 10.5, 29.0], "elements": "O O Si O O O O O O O Si O O O Si Si O O Si Si O O Si Si O O Si O Si Si O Si Si Si Si Si O Si Si O Si O Si O O O O O Si O O O O O O Si O O O O O O O Si O O Si O O O O O Hf O O Hf O O O O O Hf Hf Hf O Hf O O O O Hf O O O Hf O O Hf Hf O O O O O O O Hf O O O Hf Hf Hf O O O O O O O O Hf O O O Hf Hf Hf O Hf O Hf O O Hf O O O O Hf Hf Hf O O O B O B O O B O B O B O O O B B O O O B", "tags": "01011101001011010000100101111100011100000000010100001111011111011111100021121221221111222221221111221121121221112112212122112112122221121122122111111111111111111111", "positions_angstrom": [[8.918, 8.432, 8.547], [3.164, 10.376, 12.445], [9.775, 1.052, 7.313], [7.898, 10.204, 10.333], [9.687, 8.342, 11.118], [5.496, 0.579, 11.211], [4.837, 8.443, 8.145], [10.014, 6.533, 13.057], [6.283, 1.078, 8.761], [0.777, 1.049, 6.726], [4.612, 8.689, 16.595], [5.702, 6.305, 5.717], [0.82, 0.197, 11.094], [4.986, 6.638, 10.154], [7.134, 6.383, 6.589], [1.536, 10.471, 12.544], [3.78, 4.45, 5.462], [2.109, 9.531, 5.601], [1.842, 8.138, 6.442], [5.511, 2.351, 8.115], [5.328, 9.613, 15.543], [2.535, 3.349, 7.415], [4.111, 5.93, 6.112], [8.725, 3.39, 10.605], [6.579, 3.515, 7.892], [7.211, 8.067, 18.109], [0.428, 1.404, 10.125], [3.184, 6.069, 12.047], [10.052, 8.164, 12.707], [8.459, 8.677, 10.108], [4.159, 5.885, 7.736], [8.142, 3.76, 7.614], [2.794, 3.078, 8.984], [0.004, 2.077, 14.209], [2.549, 4.664, 11.507], [10.115, 4.904, 12.678], [8.94, 2.442, 7.014], [2.239, 0.499, 6.299], [9.228, 8.556, 6.956], [8.087, 7.658, 6.187], [5.133, 6.892, 8.58], [8.111, 5.044, 6.589], [3.501, 2.99, 6.151], [4.367, 2.756, 9.184], [4.866, 2.257, 6.641], [10.135, 3.634, 13.761], [2.849, 6.98, 5.794], [5.334, 4.287, 13.604], [3.508, 9.333, 8.474], [3.264, 0.193, 7.58], [6.653, 6.576, 8.131], [2.259, 8.384, 8.011], [7.245, 7.732, 10.596], [0.998, 4.7, 11.881], [0.423, 2.257, 15.789], [4.328, 9.957, 11.405], [0.204, 7.961, 6.499], [2.596, 4.406, 9.915], [7.478, 2.33, 10.768], [6.212, 6.322, 12.57], [5.059, 8.603, 11.886], [1.219, 1.344, 13.38], [8.663, 4.085, 9.125], [6.813, 0.905, 10.305], [3.532, 9.729, 10.01], [8.827, 4.579, 11.705], [5.883, 7.307, 11.353], [1.816, 1.94, 9.517], [10.091, 2.548, 10.878], [9.102, 10.183, 6.704], [2.8, 1.732, 5.368], [9.939, 0.973, 8.933], [10.254, 8.034, 23.205], [5.072, 0.065, 20.068], [8.5, 2.641, 18.939], [6.753, 2.786, 23.207], [0.983, 6.604, 16.619], [1.506, 4.08, 23.579], [3.253, 1.311, 21.818], [2.964, 8.477, 16.335], [10.252, 9.286, 21.621], [3.253, 2.785, 23.205], [5.822, 3.845, 15.682], [3.217, 4.126, 19.41], [2.113, 0.181, 15.806], [7.125, 6.602, 16.751], [8.504, 1.64, 23.632], [3.253, 6.562, 21.82], [6.754, 6.561, 21.819], [8.502, 9.329, 23.579], [8.504, 5.449, 22.107], [1.383, 5.217, 20.027], [10.254, 6.564, 21.816], [1.502, 1.638, 23.63], [5.867, 0.917, 14.792], [5.011, 1.926, 16.619], [4.761, 2.846, 18.79], [10.166, 3.944, 19.44], [3.254, 8.035, 23.206], [5.003, 1.639, 23.631], [3.267, 1.124, 18.103], [2.686, 7.992, 19.338], [10.253, 1.312, 21.819], [3.416, 3.504, 12.282], [2.962, 5.493, 18.036], [5.004, 6.889, 23.631], [3.15, 6.092, 15.975], [6.752, 9.284, 21.623], [10.252, 4.036, 21.625], [1.353, 9.67, 17.714], [6.711, 9.679, 19.167], [10.313, 9.636, 19.445], [6.755, 8.034, 23.206], [1.478, 0.133, 20.032], [8.5, 10.218, 20.043], [4.999, 4.08, 23.58], [8.5, 4.081, 23.581], [4.363, 6.482, 14.107], [6.754, 1.312, 21.82], [7.056, 2.419, 15.235], [8.506, 6.888, 23.632], [5.003, 0.199, 22.106], [10.223, 7.768, 19.055], [8.395, 5.021, 19.942], [3.253, 4.035, 21.621], [1.231, 1.352, 17.303], [6.698, 4.056, 19.444], [1.502, 0.199, 22.104], [10.259, 5.101, 17.868], [5.003, 5.449, 22.107], [5.003, 9.329, 23.58], [8.502, 0.2, 22.106], [6.753, 4.034, 21.623], [4.811, 9.296, 18.076], [3.285, 9.846, 19.43], [1.501, 9.33, 23.577], [9.052, 6.404, 16.288], [6.68, 4.777, 17.497], [3.254, 9.284, 21.622], [10.254, 2.785, 23.207], [1.382, 6.762, 18.67], [1.502, 5.45, 22.107], [1.502, 6.889, 23.632], [9.347, 0.936, 14.054], [4.653, 2.094, 13.758], [4.377, 1.904, 17.795], [0.971, 8.983, 12.988], [8.541, 10.351, 13.75], [5.034, 5.072, 19.969], [8.991, 9.039, 13.593], [8.532, 1.368, 18.341], [1.385, 2.931, 18.773], [4.436, 3.293, 13.162], [5.009, 7.112, 16.602], [10.224, 6.025, 16.813], [3.9, 4.331, 15.912], [2.13, 6.086, 14.235], [9.822, 0.823, 18.097], [3.172, 6.248, 13.399], [5.637, 5.795, 13.725], [7.376, 0.714, 18.04], [6.505, 5.729, 14.952], [7.21, 0.058, 13.661], [2.094, 9.571, 16.522]]}, "structure_after_r2SCAN": {"cell_angstrom": [10.5, 10.5, 29.0], "elements": "O O Si O O O O O O O Si O O O Si Si O O Si Si O O Si Si O O Si O Si Si O Si Si Si Si Si O Si Si O Si O Si O O O O O Si O O O O O O Si O O O O O O O Si O O Si O O O O O Hf O O Hf O O O O O Hf Hf Hf O Hf O O O O Hf O O O Hf O O Hf Hf O O O O O O O Hf O O O Hf Hf Hf O O O O O O O O Hf O O O Hf Hf Hf O Hf O Hf O O Hf O O O O Hf Hf Hf O O O B O B O O B O B O B O O O B B O O O B", "tags": "01011101001011010000100101111100011100000000010100001111011111011111100021121221221111222221221111221121121221112112212122112112122221121122122111111111111111111111", "positions_angstrom": [[8.918, 8.432, 8.547], [3.116, 10.417, 12.455], [9.775, 1.052, 7.313], [7.859, 10.217, 10.342], [9.687, 8.394, 11.073], [5.446, 0.622, 11.215], [4.837, 8.443, 8.145], [9.861, 6.631, 13.029], [6.283, 1.078, 8.761], [0.777, 1.049, 6.726], [4.202, 8.696, 16.464], [5.702, 6.305, 5.717], [0.787, 0.222, 11.099], [4.975, 6.655, 10.153], [7.134, 6.383, 6.589], [1.478, 10.518, 12.557], [3.78, 4.45, 5.462], [2.109, 9.531, 5.601], [1.842, 8.138, 6.442], [5.511, 2.351, 8.115], [4.955, 9.59, 15.409], [2.535, 3.349, 7.415], [4.111, 5.93, 6.112], [8.68, 3.404, 10.605], [6.579, 3.515, 7.892], [6.746, 8.078, 18.056], [0.404, 1.433, 10.131], [3.045, 6.143, 11.931], [9.977, 8.254, 12.67], [8.435, 8.699, 10.092], [4.159, 5.885, 7.736], [8.142, 3.76, 7.614], [2.794, 3.078, 8.984], [-0.134, 2.169, 14.082], [2.382, 4.752, 11.397], [10.004, 5.023, 12.599], [8.94, 2.442, 7.014], [2.239, 0.499, 6.299], [9.228, 8.556, 6.956], [8.087, 7.658, 6.187], [5.133, 6.892, 8.58], [8.111, 5.044, 6.589], [3.501, 2.99, 6.151], [4.367, 2.756, 9.184], [4.866, 2.257, 6.641], [10.126, 3.754, 13.67], [2.849, 6.98, 5.794], [5.107, 4.365, 13.481], [3.508, 9.333, 8.474], [3.264, 0.193, 7.58], [6.653, 6.576, 8.131], [2.259, 8.384, 8.011], [7.232, 7.752, 10.616], [0.816, 4.883, 11.678], [0.114, 2.304, 15.702], [4.276, 9.998, 11.396], [0.204, 7.961, 6.499], [2.551, 4.447, 9.834], [7.442, 2.339, 10.774], [6.1, 6.398, 12.597], [5.017, 8.652, 11.868], [1.127, 1.402, 13.362], [8.663, 4.085, 9.125], [6.779, 0.92, 10.311], [3.495, 9.75, 10.005], [8.7, 4.609, 11.691], [5.845, 7.357, 11.346], [1.809, 1.963, 9.55], [10.053, 2.57, 10.89], [9.102, 10.183, 6.704], [2.8, 1.732, 5.368], [9.939, 0.973, 8.933], [9.745, 8.022, 23.084], [4.558, 0.061, 19.955], [8.055, 2.618, 18.807], [6.244, 2.775, 23.086], [0.56, 6.627, 16.472], [0.998, 4.068, 23.458], [2.745, 1.299, 21.697], [2.562, 8.459, 16.196], [9.743, 9.274, 21.5], [2.745, 2.773, 23.084], [5.476, 3.805, 15.546], [2.731, 4.093, 19.288], [1.605, 0.121, 15.686], [6.706, 6.578, 16.724], [7.995, 1.629, 23.51], [2.745, 6.55, 21.698], [6.246, 6.549, 21.698], [7.993, 9.318, 23.458], [7.995, 5.437, 21.986], [0.91, 5.226, 19.901], [9.746, 6.552, 21.694], [0.994, 1.627, 23.508], [5.595, 0.898, 14.734], [4.584, 1.892, 16.499], [4.293, 2.833, 18.658], [9.689, 3.973, 19.301], [2.745, 8.023, 23.085], [4.494, 1.627, 23.51], [2.798, 1.132, 17.971], [2.341, 7.919, 19.198], [9.744, 1.301, 21.698], [3.144, 3.562, 12.252], [2.494, 5.421, 17.885], [4.495, 6.877, 23.51], [2.806, 6.082, 15.854], [6.244, 9.273, 21.502], [9.744, 4.024, 21.504], [0.958, 9.599, 17.635], [6.217, 9.693, 19.059], [9.813, 9.613, 19.326], [6.246, 8.022, 23.085], [0.98, 0.1, 19.905], [8.011, 10.225, 19.929], [4.491, 4.068, 23.459], [7.991, 4.069, 23.46], [4.132, 6.551, 14.026], [6.245, 1.3, 21.698], [6.765, 2.368, 15.308], [7.997, 6.877, 23.51], [4.495, 0.187, 21.985], [9.816, 7.74, 18.976], [7.895, 5.0, 19.82], [2.744, 4.023, 21.5], [0.781, 1.317, 17.213], [6.206, 4.011, 19.328], [0.994, 0.188, 21.983], [9.823, 5.124, 17.732], [4.494, 5.438, 21.986], [4.494, 9.317, 23.458], [7.993, 0.188, 21.985], [6.244, 4.022, 21.502], [4.351, 9.353, 17.929], [2.794, 9.809, 19.297], [0.993, 9.318, 23.456], [8.625, 6.491, 16.209], [6.242, 4.74, 17.419], [2.745, 9.272, 21.501], [9.745, 2.773, 23.086], [0.972, 6.761, 18.518], [0.994, 5.438, 21.986], [0.994, 6.877, 23.51], [9.15, 1.119, 13.784], [4.437, 2.212, 13.771], [3.93, 1.887, 17.659], [0.906, 9.032, 13.007], [8.391, 10.467, 13.646], [4.536, 5.037, 19.854], [8.896, 9.182, 13.472], [8.071, 1.35, 18.202], [0.883, 2.908, 18.681], [4.187, 3.378, 13.101], [4.602, 7.118, 16.542], [9.797, 6.07, 16.691], [3.565, 4.34, 15.764], [1.89, 6.141, 14.063], [9.349, 0.776, 17.946], [2.975, 6.324, 13.279], [5.415, 5.863, 13.681], [6.908, 0.7, 17.916], [6.196, 5.738, 14.936], [7.038, 0.085, 13.71], [1.654, 9.521, 16.407]]}, "notes_on_the_results": {"known_limit": "The melt's height was fixed by an assumed volume for each oxide, mostly near its crystal's, so the added thickness largely repeats that input, and says little about which volumes suit a glass. Also, the blank's own HfO₂ opens about two Si–O–Si bridges a cell, and leaves about four more oxygens on one Si, so a gain in bridges against the blank needn't mean that a layer makes any. "}, "run_times": ["melt and quench of 2 cells with the learned potential PET-MAD, 64 runs (164 atoms): 2,351 to 4,803 s each on 4 vCPUs (AMD EPYC, Intel Xeon).", "r²SCAN relaxation, 128 runs (164 atoms): 96 to 655 s each on 16 vCPUs (AMD EPYC, Intel Xeon).", "HSE06 single point, 4 runs (164 atoms): 414 to 902 s each on 16 vCPUs (AMD EPYC, Intel Xeon)."]}